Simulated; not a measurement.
{"formula": "FeS2", "space_group": "Pnnm", "property": "self-trapping of a carrier as a small polaron", "of": {"carrier": "hole"}, "method": {"name": "r²SCAN supercell at one k-point, searched from several distortions in PBEsol, with the carrier's self-interaction avoided by taking its energy from an orbital of the distorted, neutral cell and its forces from a run with a twentieth of it, and corrected for the cell's size", "program": "VASP 6.6.1, with our DFT code for the permittivities, and pydefect 0.10.1 for the correction", "known_error": "In 34 cases in oxides and halides, of which only three were free holes, it agreed with measurement on whether a carrier traps itself."}, "notes": ["The remaining notes are on the crystal's structure and ground state.", "The gap in r²SCAN is typically 20 to 30% too narrow, by our tests."], "structure": {"cell": {"a": 4.431, "b": 5.401, "c": 3.379}, "sites": [["Fe", "2a", 0, 0, 0], ["S", "4g", 0.201, 0.3778, 0]], "relaxed_in": "r²SCAN", "starting_structure": "a measured one from the Crystallography Open Database"}, "values": {"trapping_energy_eV": 0.0}, "ground_state": {"method": "r²SCAN", "program": "our DFT code", "energy_above_hull_meV_per_atom": 0, "magnetic_order": "none"}, "notes_on_the_results": {"notes": ["The supercell has 60 atoms, and its images lie 9.7 Å apart. In that cell, at one mean-value k-point, away from Γ, VASP relaxed five starting distortions with PBEsol, and then with r²SCAN the lowest that stayed localised and the likeliest that didn't. In r²SCAN, at that k-point, the undistorted cell's highest filled orbital is 80% on Fe and 20% on S, counting only what lies within spheres about the atoms.", "No self-trapped hole was found. Held on a pair of Fe that were 3.38 Å apart, it costs 0.15 eV more than a free hole at the valence-band top, and is on the verge of spreading out. So the trapping energy is given as 0. A large polaron, wider than the cell, isn't ruled out.", "A starting distortion around a single atom was calculated for Fe and S. The ions of Fe are kept low-spin, and the method hasn't been tested on them."]}, "run_times": {"this_property": ["Our DFT code, r²SCAN single point (6 atoms, 120 k-points): 3 s on 4 vCPUs (Intel Xeon 6975P-C).", "Our DFT code, r²SCAN DFPT Γ-point phonons, permittivity and Born charges with their ground state (6 atoms, 200 k-points, further k-points of its own for the field's response): 47 s on 4 vCPUs (Intel Xeon Platinum 8275CL).", "pydefect, finite-size charge corrections, 4 runs: 2 to 3 s each on 4 vCPUs, summing to 10 s."]}}